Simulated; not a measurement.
{"material": "amorphous Si₆₇Al₃₃ oxide", "family": "silicate glasses and oxynitrides", "design": {"base": "Si", "second": "Al", "second_percent": 33, "third": null, "third_percent": 0, "fourth": null, "fourth_percent": 0, "nitrogen": 0}, "nominal_atomic_percent": {"Al": 11.64, "O": 64.73, "Si": 23.63}, "method": "One cell of this glass, which learned potentials quenched from the melt and DFT then relaxed. One cell's values scatter about the glass's. Springs kept the hot anions from pairing. So fast a quench leaves more disorder than a real glass has, and the composition may really crystallise or unmix. VASP then calculated the cells in r²SCAN+rVV10 at one k-point, without spin. A cell counts as relaxed if no force is over 0.15 eV/Å. A learned potential proposes how the ions follow a strain or a field, and directions in which it slides are pinned. That can leave one cell's modulus a fifth too high. The moduli are Voigt's averages, an upper bound. Neighbours are counted within 1.32 times the cation's usual distance to its three nearest anions, and their means are over the cations. The mean bond length averages each kind of bond's median. The formation energy is from the elements' crystals and molecules, whose runs had their own cutoff and k-meshes, with no correction. The electrons' responses are plain r²SCAN's. The spectrum is of independent electrons on a finer mesh, with the empty bands raised by HSE06's shift. Tauc's line is fitted where α is 30,000 to 200,000 per cm, and no gap is given where it ends well below the cells' lowest transitions. The index is at 633 nm, from ε∞ in a finite field, with that spectrum's dispersion.", "check_against_measurements": {"summary": "Against measurements on dense films and bulk glasses of oxides and oxynitrides, this method's mean error, and its root-mean-square error in a change, were: density 1% low and 5% (45 cases); Young's modulus 18% low and 21% (29 cases); index 1% high and 3% (34 cases); dielectric constant κ 3% low and 37% (76 cases); Tauc gap 13% low and 23% (31 cases, and 1 with no value). Over amorphous materials of all sorts, they were 1% high and 2% for 50 bond lengths, and 1% high and 13% for 53 coordination numbers. No formation energy or thermal conductivity was compared.", "properties": {"density": {"bar": "met", "least_change_taken_as_resolved": "12%"}, "Young's modulus": {"bar": "missed, with an error in a change of 21% (23% among films), against a bar of 11% and 64% for predicting no change", "least_change_taken_as_resolved": "26%"}, "refractive index": {"bar": "missed, with an error in a change of 4.1% among films, against a bar of 3.5% and 19% for predicting no change", "least_change_taken_as_resolved": "7%"}, "dielectric constant κ": {"bar": "missed, with an error in a change of 37% (45% among films), against a bar of 15% and 90% for predicting no change", "least_change_taken_as_resolved": "45%"}, "Tauc gap": {"bar": "missed, with an error in a change of 23%, against a bar of 9% and 39% for predicting no change", "least_change_taken_as_resolved": "26%"}, "mean bond length": {"bar": "missed, with an error in a change of 2.7% among films, against a bar of 2% and 22% for predicting no change", "least_change_taken_as_resolved": "4%"}, "mean coordination number": {"bar": "missed, with an error in a change of 13% (15% among films), against a bar of 10% and 69% for predicting no change", "least_change_taken_as_resolved": "17%"}}}, "atoms_in_the_cell": {"Al": 12, "O": 66, "Si": 24}, "density_g_per_cm3": 2.357, "youngs_modulus_gpa": 87.337, "mean_coordination": 4.028, "mean_bond_length_angstrom": 1.667, "formation_energy_ev_per_atom": -2.966, "static_dielectric_constant": 4.556, "refractive_index": 1.505, "tauc_gap_ev": 6.509, "bulk_modulus_gpa": 57.081, "shear_modulus_gpa": 35.075, "electronic_dielectric_constant": 2.237, "hse06_gap_between_levels_at_gamma_ev": 5.956, "failures": [], "structure_from_the_learned_potential": {"cubic_cell_side_angstrom": 11.326, "positions_angstrom": {"Al": [[1.173, 5.596, 7.484], [8.436, 1.544, 6.295], [5.037, 5.54, 1.899], [3.447, 9.929, 1.733], [6.358, 7.771, 5.758], [11.247, 10.571, 9.003], [7.608, 6.939, 10.963], [2.956, 3.14, 6.655], [2.828, 9.002, 4.925], [6.137, 7.145, 8.73], [4.332, 5.483, 7.049], [2.964, 10.336, 7.821]], "O": [[9.016, 8.198, 11.06], [7.664, 7.064, 4.884], [0.962, 2.55, 6.432], [10.523, 3.308, 4.497], [6.112, 4.223, 1.596], [11.221, 4.87, 6.559], [10.773, 9.601, 7.442], [7.549, 10.424, 0.196], [3.234, 8.094, 10.256], [0.99, 7.333, 7.328], [8.689, 11.252, 6.918], [7.941, 1.464, 4.618], [3.825, 1.919, 10.862], [10.938, 0.221, 3.161], [2.661, 4.935, 6.847], [0.076, 0.804, 8.325], [9.664, 2.613, 6.8], [10.688, 4.211, 2.118], [3.966, 4.906, 3.443], [5.477, 2.015, 8.892], [0.472, 8.136, 10.784], [1.545, 9.873, 9.283], [8.329, 0.657, 2.11], [1.288, 9.723, 4.391], [3.859, 11.263, 8.986], [10.489, 1.67, 1.144], [9.82, 10.354, 9.909], [5.405, 0.432, 4.636], [8.302, 4.25, 3.077], [10.128, 7.553, 8.812], [4.997, 6.385, 5.638], [4.82, 6.117, 8.516], [6.278, 10.413, 2.577], [0.86, 5.173, 9.137], [4.335, 6.234, 0.498], [4.621, 8.886, 1.005], [5.88, 9.194, 4.954], [3.176, 2.823, 4.918], [8.506, 5.474, 6.763], [10.006, 10.296, 1.14], [6.667, 8.039, 7.416], [2.937, 7.336, 4.353], [5.307, 6.863, 3.034], [7.671, 6.201, 9.302], [11.13, 0.25, 5.793], [6.033, 7.71, 10.466], [9.884, 7.588, 6.205], [6.654, 1.978, 6.545], [7.16, 3.875, 8.264], [2.174, 0.185, 6.785], [8.625, 3.535, 0.623], [2.024, 9.616, 0.756], [5.675, 2.978, 4.182], [7.79, 6.026, 1.037], [9.897, 5.8, 4.337], [3.288, 9.18, 6.59], [10.313, 5.965, 10.882], [4.828, 3.752, 6.923], [3.593, 0.277, 1.596], [3.828, 9.834, 3.562], [11.116, 3.521, 10.918], [2.975, 2.339, 8.24], [9.932, 9.797, 4.85], [5.959, 1.194, 0.993], [9.617, 4.432, 8.955], [3.946, 2.698, 2.178]], "Si": [[9.051, 9.912, 11.225], [9.891, 10.464, 6.315], [0.858, 1.003, 6.954], [10.882, 4.741, 9.911], [7.682, 4.49, 1.579], [5.983, 2.951, 7.724], [6.971, 0.027, 1.463], [5.396, 10.275, 3.934], [4.123, 3.241, 3.701], [8.967, 6.446, 5.509], [8.292, 5.014, 8.289], [1.898, 8.943, 10.654], [10.429, 7.469, 10.386], [10.857, 3.413, 6.081], [9.912, 0.397, 1.924], [4.242, 6.457, 4.151], [10.851, 7.895, 7.409], [9.859, 4.414, 3.509], [3.949, 1.527, 9.267], [10.212, 3.239, 0.889], [4.33, 1.548, 1.046], [6.375, 1.699, 4.836], [11.309, 10.565, 4.346], [4.502, 7.722, 11.266]]}}, "structure_relaxed_by_dft": {"cubic_cell_side_angstrom": 11.311, "positions_angstrom": {"Al": [[1.176, 5.609, 7.466], [8.422, 1.553, 6.295], [5.038, 5.518, 1.889], [3.433, 9.91, 1.738], [6.346, 7.761, 5.749], [11.23, 10.568, 8.999], [7.598, 6.929, 10.951], [2.945, 3.147, 6.653], [2.817, 8.986, 4.925], [6.139, 7.145, 8.718], [4.33, 5.484, 7.035], [2.949, 10.311, 7.818]], "O": [[9.001, 8.182, 11.043], [7.646, 7.058, 4.868], [0.968, 2.554, 6.426], [10.513, 3.297, 4.492], [6.098, 4.191, 1.583], [11.211, 4.877, 6.549], [10.753, 9.595, 7.442], [7.528, 10.403, 0.203], [3.237, 8.086, 10.233], [0.995, 7.345, 7.307], [8.67, 11.249, 6.92], [7.936, 1.461, 4.616], [3.81, 1.922, 10.85], [10.922, 0.219, 3.163], [2.661, 4.942, 6.829], [0.08, 0.81, 8.314], [9.648, 2.625, 6.799], [10.675, 4.195, 2.105], [3.968, 4.898, 3.437], [5.466, 2.008, 8.884], [0.475, 8.128, 10.759], [1.546, 9.859, 9.254], [8.319, 0.653, 2.113], [1.277, 9.696, 4.403], [3.851, 11.24, 8.981], [10.482, 1.652, 1.13], [9.802, 10.342, 9.9], [5.388, 0.438, 4.638], [8.287, 4.22, 3.066], [10.116, 7.531, 8.799], [4.996, 6.378, 5.624], [4.823, 6.117, 8.501], [6.26, 10.409, 2.581], [0.877, 5.189, 9.12], [4.331, 6.213, 0.49], [4.606, 8.861, 1.017], [5.855, 9.176, 4.947], [3.174, 2.82, 4.924], [8.486, 5.465, 6.748], [9.99, 10.264, 1.147], [6.665, 8.038, 7.402], [2.934, 7.326, 4.339], [5.31, 6.845, 3.014], [7.666, 6.201, 9.291], [11.12, 0.251, 5.792], [6.028, 7.704, 10.452], [9.865, 7.579, 6.195], [6.641, 1.986, 6.538], [7.158, 3.869, 8.267], [2.186, 0.187, 6.771], [8.621, 3.52, 0.604], [2.017, 9.614, 0.749], [5.671, 2.98, 4.178], [7.77, 6.006, 1.034], [9.879, 5.784, 4.324], [3.282, 9.152, 6.591], [10.311, 5.952, 10.878], [4.821, 3.758, 6.922], [3.608, 0.267, 1.597], [3.806, 9.823, 3.562], [11.119, 3.504, 10.887], [2.963, 2.339, 8.232], [9.904, 9.792, 4.852], [5.954, 1.205, 0.993], [9.622, 4.437, 8.936], [3.937, 2.689, 2.184]], "Si": [[9.03, 9.892, 11.213], [9.872, 10.459, 6.32], [0.869, 1.006, 6.947], [10.888, 4.738, 9.897], [7.671, 4.463, 1.565], [5.976, 2.952, 7.722], [6.959, 0.031, 1.463], [5.373, 10.266, 3.932], [4.116, 3.236, 3.701], [8.949, 6.438, 5.492], [8.29, 5.011, 8.28], [1.899, 8.936, 10.63], [10.416, 7.455, 10.376], [10.846, 3.416, 6.076], [9.903, 0.39, 1.921], [4.243, 6.451, 4.135], [10.832, 7.893, 7.397], [9.846, 4.396, 3.496], [3.938, 1.521, 9.259], [10.209, 3.221, 0.872], [4.325, 1.55, 1.046], [6.368, 1.699, 4.834], [11.289, 10.548, 4.348], [4.5, 7.706, 11.249]]}}, "run_times": ["melt and quench on the learned potential PET-MAD-S 1.6 (with VASP's single points, to correct its pressure), 5 runs (102 atoms): 2,657 to 6,260 s each on 4 vCPUs (AMD EPYC, Intel Xeon).", "r²SCAN+rVV10 relaxation in VASP, 6 runs (102 atoms): 228 to 1,161 s each on 16 vCPUs (AMD EPYC, Intel Xeon).", "r²SCAN response to a field in VASP, 4 runs (102 atoms): 692 to 1,538 s each on 16 vCPUs (AMD EPYC, Intel Xeon).", "r²SCAN+rVV10 force constants in VASP, 4 runs (102 atoms): 444 to 593 s each on 16 vCPUs (AMD EPYC, Intel Xeon).", "r²SCAN+rVV10 elastic constants in VASP, 6 runs (102 atoms): 639 to 1,081 s each on 16 vCPUs (AMD EPYC, Intel Xeon).", "HSE06 levels in VASP, 4 runs (102 atoms): 137 to 164 s each on 16 vCPUs (AMD EPYC).", "r²SCAN optical spectrum in VASP, 4 runs (102 atoms): 389 to 730 s each on 16 vCPUs (AMD EPYC).", "r²SCAN response to a field in VASP (again, by damped steps, as the Born charges had missed their sum rule), 2 runs (102 atoms): 1,189 to 1,974 s each on 16 vCPUs (AMD EPYC, Intel Xeon).", "melt and quench on the learned potential PET-MAD-S 1.6 (102 atoms): 4,333 s on 4 vCPUs (AMD EPYC)."]}